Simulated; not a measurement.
{"formula": "Y3In3WO12", "space_group": "R-3", "property": "random alloy", "of": {"alloy": "(Y1-xInx)6WO12", "x": 0.5}, "method": {"name": "r²SCAN on a special quasirandom cell of 114 atoms, at 0 K and without the entropy of mixing; the gap is HSE06's without spin–orbit coupling, self-consistent on one k-point, plus what a dense mesh adds in the end members, and with degenerate band edges averaged", "program": "The DFT code, and icet 4.0 for the arrangement"}, "notes": ["The distances are means over each shared site's 6 nearest atoms."], "caution": "Some of these results are doubtful; see the notes after them.", "values": {"band_gap_eV": 4.17, "band_gap_with_spin_orbit_eV": 4.15, "gap_type": null, "bowing_at_this_x_eV": null, "end_members_gaps_in_this_structure_eV": {"Y6WO12": 4.56, "In6WO12": 3.7}, "mixing_energy_meV_per_atom": 12.5, "interaction_parameter_eV_per_shared_site": 0.159, "formation_energy_eV_per_atom": -2.772, "density_g_per_cm3": 6.64, "volume_Å3_per_atom": 12.99, "volume_above_vegards_law_percent": 0.7, "mean_nearest_neighbour_distances_Å": {"Y–O": 2.29, "In–O": 2.22}}, "structure": {"cell": {"a": 9.673, "c": 9.138}, "sites": [[{"Y": 0.5, "In": 0.5}, "18f", 0.0377, 0.2513, 0.6452], ["W", "3a", 0, 0, 0], ["O", "18f", 0.0246, 0.2214, 0.3971], ["O", "18f", 0.0277, 0.1789, 0.8846]], "relaxed_in": "r²SCAN", "starting_structure": "one between the relaxed Y6WO12 and In6WO12, both begun in the structure of Y6WO12, which is a measured one from the Crystallography Open Database"}, "ground_state": {"method": "r²SCAN", "program": "dft", "energy_above_hull_meV_per_atom": 45}, "notes_on_the_results": {"notes": ["The valence top has only 26% of its weight at Γ and the conduction bottom has only 39% of its weight at Γ, unlike an end member's, so the gap counts as neither direct nor indirect. It may be narrower in a larger cell.", "The gap with spin–orbit coupling is HSE06's, less the 0.02 eV that the coupling takes from r²SCAN's gap in this cell.", "The bowing has no value, since a band edge is unlike the end members'. Taken as they stand, the gaps would give 0.44 eV.", "That figure is of the gap at Γ, which is 4.84 eV in Y6WO12 and 3.72 in In6WO12.", "Among measured and predicted phases the hull is of In2O3 (Ia-3), Y2WO6 (P2/c) and Y6WO12 (R-3), and lies 32 meV per atom below the end members in this structure, from which the mixing energy is taken.", "The structure is the supercell's average, in Y6WO12's symmetry, and the atoms lie up to 0.22 Å from its sites. A learned potential took the relaxation's first steps, and DFT finished it.", "The formation energy is relative to tetragonal In, hcp Y (ferromagnetic in r²SCAN, unlike the real metal; the moments lower that metal by about 40 meV per Y atom), bcc W and O₂ molecules."], "on_the_method": {"known_error": "In our tests on 35 oxides of early transition metals to which it gave over 4 eV, HSE06's gap was always wider than the measured one, mostly an edge of absorption, by 1.0 eV on average."}}, "run_times": {"this_property": ["r²SCAN single point (19 atoms, 54 k-points, spin-polarised): 3 s on one H100 GPU.", "r²SCAN single point, 2 runs (19 atoms): 7 s (3×3×3 k-mesh) and 14 s (160 k-points) on 4 vCPUs.", "r²SCAN relaxation (19 atoms, 54 k-points, 5 steps): 10 s on 16 vCPUs (AMD EPYC).", "r²SCAN single point with band energies, 2 runs (19 atoms, 54 k-points): 7 s (bands at 63 k-points) and 8 s (bands at 53 k-points) on 16 vCPUs (AMD EPYC).", "r²SCAN single point with band energies (19 atoms, 54 k-points, bands at 15 k-points): 10 s on 4 vCPUs (AMD EPYC).", "r²SCAN+SOC single point with band energies (19 atoms, 3×3×3 k-mesh, bands at 12 k-points): 10 s on 16 vCPUs (AMD EPYC).", "The learned potential PET-MAD, first guess at the structure, which DFT may not use (19 atoms): 14 s on 4 vCPUs (Intel Xeon).", "r²SCAN single point, 5 runs (19 atoms): from 11 s (48 k-points) to 18 s (54 k-points, spin-polarised) on 4 vCPUs, summing to 70 s.", "r²SCAN relaxation, 2 runs: 7 s (19 atoms, 54 k-points, 4 steps) and 87 s (114 atoms, 2×2×2 k-mesh, 6 steps) on 16 vCPUs (AMD EPYC).", "r²SCAN relaxation, 2 runs (19 atoms): 9 s (28 k-points, 2 steps) and 19 s (54 k-points, 8 steps) on 4 vCPUs (AMD EPYC).", "r²SCAN single point with band energies, 2 runs: 9 s (19 atoms, 54 k-points, bands at 62 k-points) and 60 s (114 atoms, 1 k-point, bands at 13 k-points) on 16 vCPUs (AMD EPYC).", "r²SCAN single point with band energies, 3 runs (19 atoms, bands at 6 k-points): from 6 s (6 k-points) to 8 s (54 k-points) on 4 vCPUs (AMD EPYC), summing to 21 s.", "The learned potential PET-MAD, relaxations of the shaken end members, with the choice of their supercell (114 atoms): 49 s on 4 vCPUs (Intel Xeon).", "HSE06 single point with band energies, 4 runs (19 atoms, bands at 6 k-points): from 19 s (3×3×3 k-mesh) to 40 s (6 k-points) on 16 vCPUs (AMD EPYC), summing to 2.1 min.", "icet and the learned potential PET-MAD, search for a special quasirandom structure, and its relaxation to start DFT from (114 atoms): 2.6 min on 4 vCPUs (AMD EPYC).", "r²SCAN+SOC single point with band energies, 2 runs: 8 s (19 atoms, 6 k-points, bands at 6 k-points) and 49 s (114 atoms, 1 k-point, bands at 1 k-point) on 16 vCPUs (AMD EPYC).", "r²SCAN+SOC single point with band energies (19 atoms, 6 k-points, bands at 6 k-points): 19 s on 4 vCPUs (AMD EPYC).", "HSE06 single point with unfolded bands (114 atoms, 1 k-point, bands at 6 k-points): 43 min on 16 vCPUs (AMD EPYC).", "Together these used 14 vCPU-hours and 3 s of an H100.", "Of these, the runs added for a random alloy's supercell (methods run: r²SCAN, a learned potential, HSE06, r²SCAN+SOC) used 14 vCPU-hours and 3 s of an H100.", "A calculation may also rest on runs that weren't added for it.", "Its runs, timed or not, include those on its pure end members."]}}